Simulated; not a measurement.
{"film": "amorphous In–Ga–Zn oxide (In:Ga:Zn = 2:3:1)", "defect": "one added H", "method": "Plane-wave PAW DFT in VASP 6.6.1, with the potentials In_d, Ga_d_GW, Zn, O and H, at 450 eV, in a periodic amorphous cell of about 72 metal atoms, made self-consistent at the one k-point (¼, ¼, ¼). Each run begins with a rough one in PBEsol, which in a charged cell gives a BRMIX warning, as it starts from neutral atoms. Every run is a single point at a structure that r²SCAN relaxed in our DFT code, in a cell that a learned potential had quenched. A defect's structure is a minimum from a search about one site. It needn't be the lowest there, nor its charge the stable one. The cell has one defect for about 100 O, and a uniform background cancels any charge. Its O are matched to the perfect film's by the least movement, which also names any vacant site, and a distance from the defect is from the nearest of that site and its H. r²SCAN and LAK are meta-GGAs, and HSE06 is a screened hybrid. A quadrupole coupling, as NMR sees it, is C_Q = eQV_zz/h, where V_zz is the largest principal value in size of the electric field gradient at the nucleus, with the atoms at rest and no spin. η is that tensor's asymmetry, from 0 to 1, and near 1 the sign of C_Q means little. Q is 2.85783 for ²H, −25.58 for ¹⁷O, 772 for ¹¹⁵In, 107 for ⁷¹Ga and 122 for ⁶⁷Zn, in mb (Pyykkö, Mol. Phys. 116, 1328, 2018), the last good to 8%. The cores are frozen, so their polarisation is left out. The atoms described are any H, any hydroxyl's O, the nearest metal to any H on metal and, where electrons are trapped, the nearby metal or pair of metals whose spheres gain most s electrons in r²SCAN. Beside an H, those must also match the metals that hold the electrons in our DFT code. If that leaves no O or no metal, the most changed one is added, which is that within 4 Å whose 1s level the defect moves most, up or down. In, Ga and Zn count as bonded to O within 2.65, 2.35 and 2.5 Å, and to H within 2.45, 2.2 and 2.25, and H to O within 1.3.", "film's_making": "The film is modelled by 8 cubic, periodic and stoichiometric cells of 174 atoms, with no surface and no hydrogen of their own. A learned potential cooled each from a melt, at 10 K/ps from 1,900 to 700 K, at no pressure. r²SCAN relaxed the cells to zero pressure, though a cube keeps a shear stress of about 1 GPa, and aged them: it put a vacancy (neutral, and +2) or a proton at each O, or a hydride beside each metal atom, relaxed, undid that and relaxed again, and kept any form that was over 0.04 eV lower with no O–O or metal–metal bond. A wider search can still find lower ones. A sputtered or ALD film isn't made so, and its structure may differ.", "known_errors": "Against PySCF's r²SCAN with all electrons in 11 small molecules, the gradients at In, Ga and Zn were on average 10 to 12% too small with the usual potentials, and 2 to 4% with semicore ones, which free the next s and p shells. With either they were about 4% too small at O, and 3% too large at H. In four cells of amorphous InGaZnO₄, semicore potentials raised In's by 10%, Ga's by 9% and Zn's by 4%. No value here is corrected for that. In five defects' cells with the usual potentials, a cutoff of 600 eV or four k-points moved an element's in r²SCAN by under 1% on average. No larger cell was tried, and no second code has repeated a film.", "lab_check": "Against seven measured couplings of Zn, Ga and O in crystalline oxides and hydroxides, r²SCAN's median miss was 20%, which misses our bar of 15%, LAK's 20% and HSE06's 18%. r²SCAN's were 20 to 26% too small at three Ga, 43% at the one Zn, and up to 17% too large at three O. With semicore potentials, which we tried afterwards, its median miss was 18%. We found none at In or H, or in a film.", "series": "Quadrupole couplings: added H atoms in amorphous In–Ga–Zn oxide (In:Ga:Zn = 2:3:1)", "cell": {"name": "cell 2, site 117", "atoms_with_no_defect": "In24 Ga36 Zn12 O102", "side_Å": 12.98, "film's_density_g/cm³": 5.81}, "charge": "−1", "hydrogen_is": "H on metal", "atoms_within_4_Å_of_the_defect_or_described_below,_by_their_numbers_in_this_cell,_xyz_in_Å": "H 174: 0.00 0.00 0.00; Zn 60: 0.01 -0.51 -1.54; Ga 50: -0.55 1.77 0.21; Zn 70: -0.13 -2.11 0.84; O 85: 1.26 1.94 0.71; O 173: -2.28 0.90 0.00; O 94: -0.03 -2.40 -1.11; O 107: 1.57 -1.16 1.84; Ga 45: 2.26 0.58 1.57; O 113: 0.06 2.23 -1.75; O 164: -1.25 -1.29 2.20; O 124: 1.88 -0.35 -2.17; Ga 52: -2.44 0.01 1.68; In 7: 2.14 1.66 -1.30; O 88: -1.20 1.63 2.24; O 165: -1.44 -0.03 -2.73; O 117: 3.27 0.34 -0.01; Ga 29: 3.23 -1.12 -1.08; In 5: -3.30 -0.14 -1.55; In 6: 0.36 -0.87 3.53; O 96: 2.57 -2.69 -0.43; O 104: 1.31 1.15 3.34; O 166: -1.10 3.68 0.30", "about_this_form": ["This form came from a search for H on metal, which usually isn't the lowest at this charge: in r²SCAN a hydroxyl beside a metal–metal bond is often lower."], "nuclei": [{"nucleus": "²H of atom 174", "is": "an H on metal", "neighbours_(and_how_many_O_each_metal_has)": "Zn at 1.62 Å (3 O), Ga at 1.87 Å (5 O); nearest O at 2.42 and 2.45 Å", "C_Q_MHz": {"r²SCAN": 0.051, "LAK": 0.053, "HSE06": 0.053}, "η": {"r²SCAN": 0.6, "LAK": 0.59, "HSE06": 0.63}}, {"nucleus": "¹⁷O of atom 85", "is": "the most changed O within 4 Å", "neighbours_(and_how_many_O_each_metal_has)": "Ga at 1.89 Å (5 O), Ga at 1.89 Å (5 O), In at 2.21 Å (6 O)", "from_the_defect_Å": 2.42, "in_the_perfect_film": "Ga at 1.84 Å (4 O), Ga at 2.10 Å (5 O), Zn at 2.11 Å (4 O), In at 2.25 Å (6 O)", "moved_from_there_Å": 1.25, "in_the_perfect_film_in_r²SCAN": {"C_Q_MHz": 3.01, "η": 0.46}, "C_Q_MHz": {"r²SCAN": -3.89, "LAK": -3.75, "HSE06": -3.98}, "η": {"r²SCAN": 0.58, "LAK": 0.51, "HSE06": 0.61}}, {"nucleus": "⁶⁷Zn of atom 60", "is": "the nearest metal to an H on metal", "neighbours": "O at 1.94, 1.94 and 1.98 Å; H at 1.62 Å; nearest metal Zn at 2.88 Å", "from_the_defect_Å": 1.62, "in_the_perfect_film": "O at 1.91, 1.98, 2.02 and 2.11 Å; nearest metal In at 2.94 Å", "moved_from_there_Å": 0.23, "in_the_perfect_film_in_r²SCAN": {"C_Q_MHz": 15.4, "η": 0.29}, "C_Q_MHz": {"r²SCAN": -7.8, "LAK": -8.0, "HSE06": 8.0}, "η": {"r²SCAN": 0.99, "LAK": 0.96, "HSE06": 0.97}}], "other_atoms_within_4_Å": {"columns": "the atom (and its neighbours), its distance from the defect in Å, C_Q in MHz in the perfect film in r²SCAN, the same here in r²SCAN, LAK and HSE06, and η here in r²SCAN", "rows": ["Ga 50 (5 O and 1 H, was 4 O) 1.87 13.2 -18.4 -18.7 -19.3 0.60", "Zn 70 (4 O) 2.28 32.7 26.4 26.9 27.0 0.60", "O 173 (InGa2) 2.45 4.84 5.52 5.21 5.73 0.38", "O 94 (Ga2Zn2) 2.64 -2.34 -1.49 -1.46 -1.52 0.96", "O 107 (In2GaZn) 2.69 3.17 2.77 2.57 2.95 0.67", "Ga 45 (5 O) 2.82 -22.7 10.8 10.8 11.2 0.42", "O 113 (In3Ga, was In4) 2.84 2.92 1.60 1.53 1.70 0.62", "O 164 (InGaZn) 2.84 3.97 4.19 3.96 4.30 0.57", "O 124 (InGaZn2) 2.89 2.88 3.05 2.93 3.14 0.85", "Ga 52 (5 O, was 4 O) 2.96 -18.6 -20.2 -20.4 -21.0 0.84", "In 7 (6 O) 3.01 219 115 114 119 0.69", "O 88 (Ga3Zn, was Ga2Zn) 3.01 -2.61 -2.21 -2.09 -2.31 0.38", "O 165 (In3Zn) 3.09 1.44 -0.61 -0.58 -0.58 0.68", "O 117 (InGa2) 3.29 4.70 4.03 3.75 4.14 0.70", "Ga 29 (4 O) 3.59 19.5 19.5 19.5 20.0 0.51", "In 5 (5 O) 3.65 226 179 178 188 0.38", "In 6 (6 O) 3.66 301 223 220 236 0.90", "O 96 (InGa2) 3.75 6.44 6.22 5.86 6.39 0.29", "O 104 (In2Ga2) 3.77 -2.88 -2.48 -2.37 -2.58 0.45", "O 166 (InGa2Zn, was InGa2) 3.86 5.24 -2.31 -2.24 2.41 0.93"]}, "run_times": ["r²SCAN ground state, with core levels and field gradients, in VASP, 2 runs (174 to 175 atoms): 697 to 705 s each on 16 vCPUs (AMD EPYC).", "LAK ground state, with core levels and field gradients, in VASP (175 atoms): 842 s on 16 vCPUs (AMD EPYC).", "HSE06 ground state, with core levels and field gradients, in VASP (175 atoms): 4,789 s on 16 vCPUs (Intel Xeon)."]}